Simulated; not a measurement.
{"material": "amorphous P₀.₉Al₀.₁O₂.₄ on GaN", "family": "amorphous insulators on GaN and silicon carbide", "design": {"channel": "GaN", "host": "P", "guest": "Al", "share": 0.1, "nitrogen": 0}, "what": "one periodic stack of amorphous P₀.₉Al₀.₁O₂.₄ and GaN(0001), with two interfaces", "formula": "Al3Ga120H18N120O91P31", "method": "Quenched from the melt with the learned potential PET-MAD, and partly relaxed in r²SCAN with the channel's inner planes held. The barriers use this stack's line-up, HSE06 edges for the channel, and dielectric-dependent PBE0 edges for the vibrating glass. The channel is two mirrored halves, whose backs are capped with hydrogen and face each other across a gap.", "check_against_measurements": {"summary": "Barriers for holes were compared with 18 photoemission values from three groups, mostly of simple oxides on GaN. A change of insulator within one group's values was 0.63 eV off, against 1.03 eV for predicting no change, but among the metal oxides alone it was hardly better than predicting no change. Barriers for electrons failed the same check (1.6 eV off, no better than no change), and oxynitrides, the interface's own dipole and the other properties are unchecked.", "properties": {"barrier for holes": {"bar": "missed, with an error in a change of 0.63 eV, where 0.5 was allowed and predicting no change gives 1.03", "least_change_taken_as_resolved": "0.65 eV"}}, "failed": {"barrier for electrons": "an error in a change of 1.63 eV, against a bar of 0.50 and 1.60 for predicting no change"}}, "known_limit": "Against 12 measured cases on GaN and SiC, ten of this method's conduction edges were within about 0.8 eV, as often high as low. MgO's was about 3 eV too low, and that of an oxide of Al and Ti 1.5 eV too high. So a change in the barrier for electrons between insulators was no better than predicting none.", "caveats": ["By our own rule, a cell is partly crystallised if its cations' strongest Bragg peak is over half a perfect crystal's. Glassy ones have 0.15 to 0.4 of it, and some lie between.", "The hybrid's gaps of these glasses can miss those of real films by about 2 eV either way. Silica's is 9.9 eV against a measured 8.9 (Afanas'ev and Stesmans, 2000), and MgO's barriers on GaN are 2.3 eV for holes and 0.1 for electrons, against a measured 1.2 and 2.8 (Supardan and colleagues, 2019)."], "quench_ps": 13.8, "partly_crystallised": false, "strongest_bragg_peak_of_the_cations": 0.249, "barriers_ev": {"electrons": 6.31, "holes": -0.113}, "r2scan_gap_at_one_k_point_ev": 0.073, "largest_force_left_ev_angstrom": 0.1, "structure_from_learned_potential": {"lattice_angstrom": [[9.567, 5.524, 0.0], [-9.567, 5.524, 0.0], [0.0, 0.0, 50.409]], "sites_fractional": [["Ga", 0.9998, 0.4987, 0.5541], ["Ga", 0.1677, 0.8314, 0.5562], ["Ga", 0.999, 0.9971, 0.5555], ["Ga", 0.162, 0.334, 0.556], ["Ga", 0.3316, 0.6666, 0.5552], ["Ga", 0.3312, 0.1667, 0.555], ["Ga", 0.4947, 0.4977, 0.555], ["Ga", 0.6681, 0.8356, 0.5502], ["Ga", 0.4979, 0.0002, 0.5558], ["Ga", 0.6672, 0.3357, 0.557], ["Ga", 0.8318, 0.6609, 0.5584], ["Ga", 0.8261, 0.1574, 0.5552], ["N", 0.1659, 0.6659, 0.5426], ["N", 0.3313, 0.0005, 0.5433], ["N", 0.1636, 0.1675, 0.5442], ["N", 0.3285, 0.4995, 0.5433], ["N", 0.5008, 0.8343, 0.543], ["N", 0.4996, 0.3328, 0.5438], ["N", 0.6665, 0.6656, 0.5449], ["N", 0.8355, 0.9976, 0.5416], ["N", 0.6632, 0.1672, 0.5444], ["N", 0.8329, 0.4993, 0.5436], ["N", 0.998, 0.8277, 0.5451], ["N", 0.9922, 0.3262, 0.5435], ["Ga", 0.1666, 0.667, 0.5043], ["Ga", 0.3328, 0.9999, 0.5047], ["Ga", 0.1663, 0.167, 0.5049], ["Ga", 0.3322, 0.4999, 0.5046], ["Ga", 0.4989, 0.8336, 0.504], ["Ga", 0.5003, 0.3327, 0.5048], ["Ga", 0.6673, 0.6653, 0.5046], ["Ga", 0.835, 0.001, 0.5034], ["Ga", 0.6661, 0.1672, 0.5051], ["Ga", 0.8331, 0.4999, 0.5049], ["Ga", 0.9997, 0.8318, 0.5055], ["Ga", 0.9991, 0.3323, 0.5046], ["N", 0.0, 0.5, 0.4924], ["N", 0.1667, 0.8333, 0.4924], ["N", 0.0, 0.0, 0.4924], ["N", 0.1667, 0.3333, 0.4924], ["N", 0.3333, 0.6667, 0.4924], ["N", 0.3333, 0.1667, 0.4924], ["N", 0.5, 0.5, 0.4924], ["N", 0.6667, 0.8333, 0.4924], ["N", 0.5, 0.0, 0.4924], ["N", 0.6667, 0.3333, 0.4924], ["N", 0.8333, 0.6667, 0.4924], ["N", 0.8333, 0.1667, 0.4924], ["Ga", 0.0, 0.5, 0.4536], ["Ga", 0.1667, 0.8333, 0.4536], ["Ga", 0.0, 0.0, 0.4536], ["Ga", 0.1667, 0.3333, 0.4536], ["Ga", 0.3333, 0.6667, 0.4536], ["Ga", 0.3333, 0.1667, 0.4536], ["Ga", 0.5, 0.5, 0.4536], ["Ga", 0.6667, 0.8333, 0.4536], ["Ga", 0.5, 0.0, 0.4536], ["Ga", 0.6667, 0.3333, 0.4536], ["Ga", 0.8333, 0.6667, 0.4536], ["Ga", 0.8333, 0.1667, 0.4536], ["N", 0.1667, 0.6667, 0.4409], ["N", 0.3333, 1.0, 0.4409], ["N", 0.1667, 0.1667, 0.4409], ["N", 0.3333, 0.5, 0.4409], ["N", 0.5, 0.8333, 0.4409], ["N", 0.5, 0.3333, 0.4409], ["N", 0.6667, 0.6667, 0.4409], ["N", 0.8333, 1.0, 0.4409], ["N", 0.6667, 0.1667, 0.4409], ["N", 0.8333, 0.5, 0.4409], ["N", 0.0, 0.8333, 0.4409], ["N", 1.0, 0.3333, 0.4409], ["Ga", 0.1667, 0.6667, 0.402], ["Ga", 0.3333, 1.0, 0.402], ["Ga", 0.1667, 0.1667, 0.402], ["Ga", 0.3333, 0.5, 0.402], ["Ga", 0.5, 0.8333, 0.402], ["Ga", 0.5, 0.3333, 0.402], ["Ga", 0.6667, 0.6667, 0.402], ["Ga", 0.8333, 1.0, 0.402], ["Ga", 0.6667, 0.1667, 0.402], ["Ga", 0.8333, 0.5, 0.402], ["Ga", 0.0, 0.8333, 0.402], ["Ga", 1.0, 0.3333, 0.402], ["N", 0.0, 0.5, 0.3893], ["N", 0.1667, 0.8333, 0.3893], ["N", 0.0, 0.0, 0.3893], ["N", 0.1667, 0.3333, 0.3893], ["N", 0.3333, 0.6667, 0.3893], ["N", 0.3333, 0.1667, 0.3893], ["N", 0.5, 0.5, 0.3893], ["N", 0.6667, 0.8333, 0.3893], ["N", 0.5, 0.0, 0.3893], ["N", 0.6667, 0.3333, 0.3893], ["N", 0.8333, 0.6667, 0.3893], ["N", 0.8333, 0.1667, 0.3893], ["Ga", 0.0, 0.5, 0.3505], ["Ga", 0.1667, 0.8333, 0.3505], ["Ga", 0.0, 0.0, 0.3505], ["Ga", 0.1667, 0.3333, 0.3505], ["Ga", 0.3333, 0.6667, 0.3505], ["Ga", 0.3333, 0.1667, 0.3505], ["Ga", 0.5, 0.5, 0.3505], ["Ga", 0.6667, 0.8333, 0.3505], ["Ga", 0.5, 0.0, 0.3505], ["Ga", 0.6667, 0.3333, 0.3505], ["Ga", 0.8333, 0.6667, 0.3505], ["Ga", 0.8333, 0.1667, 0.3505], ["N", 0.1667, 0.6667, 0.3378], ["N", 0.3333, 1.0, 0.3378], ["N", 0.1667, 0.1667, 0.3378], ["N", 0.3333, 0.5, 0.3378], ["N", 0.5, 0.8333, 0.3378], ["N", 0.5, 0.3333, 0.3378], ["N", 0.6667, 0.6667, 0.3378], ["N", 0.8333, 1.0, 0.3378], ["N", 0.6667, 0.1667, 0.3378], ["N", 0.8333, 0.5, 0.3378], ["N", 0.0, 0.8333, 0.3378], ["N", 1.0, 0.3333, 0.3378], ["H", 0.3333, 1.0, 0.3176], ["H", 0.1667, 0.1667, 0.3176], ["H", 0.3333, 0.5, 0.3176], ["H", 0.5, 0.8333, 0.3176], ["H", 0.6667, 0.6667, 0.3176], ["H", 0.6667, 0.1667, 0.3176], ["H", 0.8333, 0.5, 0.3176], ["H", 0.0, 0.8333, 0.3176], ["H", 1.0, 0.3333, 0.3176], ["Ga", 0.9998, 0.4996, 0.0007], ["Ga", 0.1706, 0.8327, 0.0004], ["Ga", 0.9959, 0.9957, 0.0019], ["Ga", 0.1657, 0.3303, 0.0004], ["Ga", 0.3333, 0.6672, 0.0001], ["Ga", 0.3282, 0.166, 0.9991], ["Ga", 0.5014, 0.4997, 0.0007], ["Ga", 0.6677, 0.8322, 0.0013], ["Ga", 0.501, 0.9984, 0.0003], ["Ga", 0.6639, 0.3296, 0.0011], ["Ga", 0.8356, 0.6611, 0.9984], ["Ga", 0.8336, 0.1607, 0.0004], ["N", 0.1671, 0.6652, 0.0133], ["N", 0.3351, 0.0037, 0.0123], ["N", 0.1636, 0.1636, 0.0132], ["N", 0.3333, 0.5, 0.0119], ["N", 0.5003, 0.8314, 0.0131], ["N", 0.4966, 0.3302, 0.0124], ["N", 0.6706, 0.6649, 0.012], ["N", 0.8319, 0.9973, 0.015], ["N", 0.6673, 0.1641, 0.0122], ["N", 0.8303, 0.4945, 0.013], ["N", 0.0012, 0.8289, 0.0117], ["N", 0.9994, 0.3316, 0.0119], ["Ga", 0.167, 0.6666, 0.0517], ["Ga", 0.3337, 0.001, 0.0513], ["Ga", 0.1666, 0.1663, 0.0518], ["Ga", 0.3334, 0.5005, 0.0513], ["Ga", 0.5002, 0.8331, 0.0517], ["Ga", 0.4991, 0.3325, 0.0515], ["Ga", 0.668, 0.6668, 0.0513], ["Ga", 0.8331, 0.9998, 0.0525], ["Ga", 0.6669, 0.166, 0.0514], ["Ga", 0.833, 0.4996, 0.0516], ["Ga", 0.0, 0.8322, 0.0512], ["Ga", 0.9999, 0.333, 0.0513], ["N", 0.0, 0.5, 0.0642], ["N", 0.1667, 0.8333, 0.0642], ["N", 0.0, 0.0, 0.0642], ["N", 0.1667, 0.3333, 0.0642], ["N", 0.3333, 0.6667, 0.0642], ["N", 0.3333, 0.1667, 0.0642], ["N", 0.5, 0.5, 0.0642], ["N", 0.6667, 0.8333, 0.0642], ["N", 0.5, 0.0, 0.0642], ["N", 0.6667, 0.3333, 0.0642], ["N", 0.8333, 0.6667, 0.0642], ["N", 0.8333, 0.1667, 0.0642], ["Ga", 0.0, 0.5, 0.103], ["Ga", 0.1667, 0.8333, 0.103], ["Ga", 0.0, 0.0, 0.103], ["Ga", 0.1667, 0.3333, 0.103], ["Ga", 0.3333, 0.6667, 0.103], ["Ga", 0.3333, 0.1667, 0.103], ["Ga", 0.5, 0.5, 0.103], ["Ga", 0.6667, 0.8333, 0.103], ["Ga", 0.5, 0.0, 0.103], ["Ga", 0.6667, 0.3333, 0.103], ["Ga", 0.8333, 0.6667, 0.103], ["Ga", 0.8333, 0.1667, 0.103], ["N", 0.1667, 0.6667, 0.1157], ["N", 0.3333, 1.0, 0.1157], ["N", 0.1667, 0.1667, 0.1157], ["N", 0.3333, 0.5, 0.1157], ["N", 0.5, 0.8333, 0.1157], ["N", 0.5, 0.3333, 0.1157], ["N", 0.6667, 0.6667, 0.1157], ["N", 0.8333, 1.0, 0.1157], ["N", 0.6667, 0.1667, 0.1157], ["N", 0.8333, 0.5, 0.1157], ["N", 0.0, 0.8333, 0.1157], ["N", 1.0, 0.3333, 0.1157], ["Ga", 0.1667, 0.6667, 0.1546], ["Ga", 0.3333, 1.0, 0.1546], ["Ga", 0.1667, 0.1667, 0.1546], ["Ga", 0.3333, 0.5, 0.1546], ["Ga", 0.5, 0.8333, 0.1546], ["Ga", 0.5, 0.3333, 0.1546], ["Ga", 0.6667, 0.6667, 0.1546], ["Ga", 0.8333, 1.0, 0.1546], ["Ga", 0.6667, 0.1667, 0.1546], ["Ga", 0.8333, 0.5, 0.1546], ["Ga", 0.0, 0.8333, 0.1546], ["Ga", 1.0, 0.3333, 0.1546], ["N", 0.0, 0.5, 0.1673], ["N", 0.1667, 0.8333, 0.1673], ["N", 0.0, 0.0, 0.1673], ["N", 0.1667, 0.3333, 0.1673], ["N", 0.3333, 0.6667, 0.1673], ["N", 0.3333, 0.1667, 0.1673], ["N", 0.5, 0.5, 0.1673], ["N", 0.6667, 0.8333, 0.1673], ["N", 0.5, 0.0, 0.1673], ["N", 0.6667, 0.3333, 0.1673], ["N", 0.8333, 0.6667, 0.1673], ["N", 0.8333, 0.1667, 0.1673], ["Ga", 0.0, 0.5, 0.2061], ["Ga", 0.1667, 0.8333, 0.2061], ["Ga", 0.0, 0.0, 0.2061], ["Ga", 0.1667, 0.3333, 0.2061], ["Ga", 0.3333, 0.6667, 0.2061], ["Ga", 0.3333, 0.1667, 0.2061], ["Ga", 0.5, 0.5, 0.2061], ["Ga", 0.6667, 0.8333, 0.2061], ["Ga", 0.5, 0.0, 0.2061], ["Ga", 0.6667, 0.3333, 0.2061], ["Ga", 0.8333, 0.6667, 0.2061], ["Ga", 0.8333, 0.1667, 0.2061], ["N", 0.1667, 0.6667, 0.2188], ["N", 0.3333, 1.0, 0.2188], ["N", 0.1667, 0.1667, 0.2188], ["N", 0.3333, 0.5, 0.2188], ["N", 0.5, 0.8333, 0.2188], ["N", 0.5, 0.3333, 0.2188], ["N", 0.6667, 0.6667, 0.2188], ["N", 0.8333, 1.0, 0.2188], ["N", 0.6667, 0.1667, 0.2188], ["N", 0.8333, 0.5, 0.2188], ["N", 0.0, 0.8333, 0.2188], ["N", 1.0, 0.3333, 0.2188], ["H", 0.3333, 1.0, 0.239], ["H", 0.1667, 0.1667, 0.239], ["H", 0.3333, 0.5, 0.239], ["H", 0.5, 0.8333, 0.239], ["H", 0.6667, 0.6667, 0.239], ["H", 0.6667, 0.1667, 0.239], ["H", 0.8333, 0.5, 0.239], ["H", 0.0, 0.8333, 0.239], ["H", 1.0, 0.3333, 0.239], ["P", 0.3424, 0.8379, 0.9543], ["P", 0.0704, 0.3898, 0.6633], ["O", 0.9761, 0.0048, 0.8379], ["O", 0.6792, 0.3547, 0.5936], ["O", 0.2962, 0.177, 0.9623], ["O", 0.5185, 0.6438, 0.7727], ["O", 0.9089, 0.344, 0.8554], ["O", 0.2437, 0.4964, 0.7599], ["O", 0.5166, 0.5042, 0.9645], ["O", 0.4067, 0.7433, 0.7433], ["P", 0.8495, 0.1948, 0.8653], ["P", 0.6658, 0.3426, 0.9361], ["O", 0.1931, 0.7736, 0.8353], ["O", 0.0372, 0.4658, 0.8117], ["O", 0.9819, 0.599, 0.6858], ["O", 0.8964, 0.0694, 0.7988], ["O", 0.8065, 0.0908, 0.842], ["O", 0.4764, 0.9697, 0.9635], ["O", 0.029, 0.5031, 0.5904], ["P", 0.4268, 0.8718, 0.8968], ["O", 0.3519, 0.1059, 0.6362], ["Al", 0.1483, 0.9048, 0.7691], ["O", 0.958, 0.9831, 0.9662], ["O", 0.1727, 0.9289, 0.8029], ["O", 0.4416, 0.0071, 0.6669], ["O", 0.2302, 0.0331, 0.6815], ["P", 0.0505, 0.401, 0.6072], ["O", 0.4839, 0.2471, 0.674], ["O", 0.3058, 0.7761, 0.8778], ["P", 0.4642, 0.4819, 0.6201], ["P", 0.9398, 0.5827, 0.9459], ["O", 0.2021, 0.8284, 0.5924], ["O", 0.1188, 0.4733, 0.6333], ["O", 0.1877, 0.0606, 0.753], ["O", 0.8359, 0.9847, 0.9253], ["O", 0.0243, 0.6754, 0.9247], ["P", 0.2834, 0.1731, 0.6203], ["O", 0.5946, 0.4217, 0.9254], ["O", 0.4691, 0.7897, 0.6702], ["O", 0.922, 0.3576, 0.6655], ["P", 0.0651, 0.4199, 0.837], ["O", 0.3442, 0.3262, 0.629], ["O", 0.8879, 0.0544, 0.6288], ["O", 0.1278, 0.1039, 0.627], ["O", 0.9794, 0.7913, 0.7576], ["O", 0.8301, 0.1213, 0.9645], ["O", 0.5387, 0.6148, 0.9182], ["O", 0.1695, 0.2136, 0.7163], ["P", 0.3671, 0.0988, 0.6695], ["O", 0.821, 0.8886, 0.7629], ["O", 0.6848, 0.4895, 0.6784], ["O", 0.7659, 0.0633, 0.5876], ["P", 0.337, 0.8321, 0.6017], ["O", 0.1469, 0.5553, 0.8571], ["O", 0.3401, 0.7041, 0.9634], ["O", 0.8471, 0.6245, 0.9626], ["O", 0.1756, 0.3218, 0.9637], ["O", 0.9005, 0.2768, 0.6128], ["P", 0.8575, 0.0447, 0.7679], ["Al", 0.982, 0.0701, 0.9047], ["O", 0.6755, 0.0842, 0.6334], ["O", 0.1763, 0.9788, 0.8507], ["Al", 0.8245, 0.449, 0.6718], ["O", 0.4511, 0.4748, 0.5898], ["O", 0.8227, 0.4819, 0.6343], ["O", 0.752, 0.0775, 0.7596], ["P", 0.837, 0.983, 0.8251], ["O", 0.5283, 0.3561, 0.7203], ["O", 0.4644, 0.9667, 0.5917], ["P", 0.3825, 0.8473, 0.663], ["O", 0.6156, 0.2093, 0.9187], ["O", 0.2236, 0.7712, 0.6732], ["O", 0.1648, 0.5248, 0.6815], ["O", 0.2136, 0.8426, 0.9643], ["O", 0.1147, 0.3202, 0.841], ["O", 0.4025, 0.0212, 0.8295], ["P", 0.2706, 0.7019, 0.8486], ["P", 0.8275, 0.9854, 0.9551], ["O", 0.8224, 0.4332, 0.9309], ["P", 0.5805, 0.1757, 0.8872], ["P", 0.879, 0.8205, 0.7415], ["P", 0.0127, 0.9083, 0.857], ["O", 0.9299, 0.7604, 0.8513], ["O", 0.7715, 0.7075, 0.726], ["P", 0.3141, 0.8084, 0.7347], ["O", 0.936, 0.175, 0.8858], ["O", 0.0072, 0.5215, 0.9646], ["P", 0.9718, 0.977, 0.6213], ["O", 0.3515, 0.3658, 0.9282], ["O", 0.009, 0.138, 0.7562], ["O", 0.7038, 0.152, 0.8785], ["O", 0.9777, 0.9565, 0.7235], ["O", 0.0126, 0.9641, 0.8847], ["O", 0.111, 0.2843, 0.6631], ["O", 0.6304, 0.2961, 0.9644], ["P", 0.1303, 0.6403, 0.6908], ["O", 0.4503, 0.0247, 0.8891], ["O", 0.5608, 0.2781, 0.8731], ["O", 0.5558, 0.8686, 0.898], ["P", 0.1002, 0.1023, 0.7356], ["P", 0.386, 0.6127, 0.7612], ["O", 0.337, 0.8411, 0.9234], ["P", 0.2325, 0.2493, 0.9459], ["P", 0.5036, 0.4944, 0.9344], ["O", 0.9334, 0.8519, 0.6363], ["P", 0.251, 0.936, 0.8283], ["O", 0.3413, 0.7034, 0.5912], ["O", 0.3368, 0.8283, 0.6319], ["O", 0.1346, 0.3448, 0.5927], ["O", 0.448, 0.5868, 0.634], ["O", 0.6932, 0.8561, 0.965], ["O", 0.6018, 0.4757, 0.626], ["P", 0.6061, 0.3607, 0.6968], ["O", 0.2483, 0.8279, 0.7593], ["O", 0.1288, 0.1586, 0.9253], ["O", 0.3075, 0.1586, 0.5914], ["O", 0.7159, 0.8453, 0.8233], ["P", 0.7339, 0.4842, 0.6122], ["O", 0.9657, 0.9648, 0.5908], ["O", 0.3859, 0.9205, 0.7155], ["O", 0.3871, 0.7098, 0.834], ["P", 0.7939, 0.1115, 0.6171], ["O", 0.1779, 0.6735, 0.7196], ["O", 0.8001, 0.6161, 0.5943], ["O", 0.714, 0.3105, 0.6952]]}, "structure_after_r2scan": {"lattice_angstrom": [[9.567, 5.524, 0.0], [-9.567, 5.524, 0.0], [0.0, 0.0, 50.409]], "sites_fractional": [["Ga", 0.0017, 0.4999, 0.5553], ["Ga", 0.1694, 0.8326, 0.5564], ["Ga", 0.9989, 0.997, 0.5561], ["Ga", 0.1662, 0.338, 0.5565], ["Ga", 0.3338, 0.6681, 0.5564], ["Ga", 0.3344, 0.1685, 0.5566], ["Ga", 0.4983, 0.4996, 0.5551], ["Ga", 0.6699, 0.8366, 0.5518], ["Ga", 0.4996, 0.0015, 0.5566], ["Ga", 0.6705, 0.3368, 0.5572], ["Ga", 0.8347, 0.6624, 0.5588], ["Ga", 0.8283, 0.1596, 0.5557], ["N", 0.1678, 0.6663, 0.543], ["N", 0.3333, 0.0026, 0.5436], ["N", 0.1658, 0.1687, 0.5452], ["N", 0.3325, 0.5024, 0.5433], ["N", 0.5025, 0.8352, 0.5435], ["N", 0.5021, 0.3337, 0.5441], ["N", 0.6699, 0.6676, 0.5449], ["N", 0.8363, 0.9991, 0.542], ["N", 0.6648, 0.1676, 0.5444], ["N", 0.8359, 0.5009, 0.5436], ["N", 0.0001, 0.8291, 0.545], ["N", 0.995, 0.328, 0.5439], ["Ga", 0.1668, 0.6669, 0.5048], ["Ga", 0.3331, 0.0004, 0.5051], ["Ga", 0.1667, 0.1672, 0.5055], ["Ga", 0.3328, 0.5006, 0.5048], ["Ga", 0.4992, 0.8336, 0.5045], ["Ga", 0.5005, 0.3327, 0.5052], ["Ga", 0.6678, 0.666, 0.5049], ["Ga", 0.8347, 0.0009, 0.5038], ["Ga", 0.6661, 0.1671, 0.5053], ["Ga", 0.8337, 0.5002, 0.5051], ["Ga", 0.9999, 0.8319, 0.5057], ["Ga", 0.9993, 0.3326, 0.505], ["N", 0.0, 0.5, 0.4924], ["N", 0.1667, 0.8333, 0.4924], ["N", 0.0, 0.0, 0.4924], ["N", 0.1667, 0.3333, 0.4924], ["N", 0.3333, 0.6667, 0.4924], ["N", 0.3333, 0.1667, 0.4924], ["N", 0.5, 0.5, 0.4924], ["N", 0.6667, 0.8333, 0.4924], ["N", 0.5, 0.0, 0.4924], ["N", 0.6667, 0.3333, 0.4924], ["N", 0.8333, 0.6667, 0.4924], ["N", 0.8333, 0.1667, 0.4924], ["Ga", 0.0, 0.5, 0.4536], ["Ga", 0.1667, 0.8333, 0.4536], ["Ga", 0.0, 0.0, 0.4536], ["Ga", 0.1667, 0.3333, 0.4536], ["Ga", 0.3333, 0.6667, 0.4536], ["Ga", 0.3333, 0.1667, 0.4536], ["Ga", 0.5, 0.5, 0.4536], ["Ga", 0.6667, 0.8333, 0.4536], ["Ga", 0.5, 0.0, 0.4536], ["Ga", 0.6667, 0.3333, 0.4536], ["Ga", 0.8333, 0.6667, 0.4536], ["Ga", 0.8333, 0.1667, 0.4536], ["N", 0.1667, 0.6667, 0.4409], ["N", 0.3333, 1.0, 0.4409], ["N", 0.1667, 0.1667, 0.4409], ["N", 0.3333, 0.5, 0.4409], ["N", 0.5, 0.8333, 0.4409], ["N", 0.5, 0.3333, 0.4409], ["N", 0.6667, 0.6667, 0.4409], ["N", 0.8333, 1.0, 0.4409], ["N", 0.6667, 0.1667, 0.4409], ["N", 0.8333, 0.5, 0.4409], ["N", 0.0, 0.8333, 0.4409], ["N", 1.0, 0.3333, 0.4409], ["Ga", 0.1667, 0.6667, 0.402], ["Ga", 0.3333, 1.0, 0.402], ["Ga", 0.1667, 0.1667, 0.402], ["Ga", 0.3333, 0.5, 0.402], ["Ga", 0.5, 0.8333, 0.402], ["Ga", 0.5, 0.3333, 0.402], ["Ga", 0.6667, 0.6667, 0.402], ["Ga", 0.8333, 1.0, 0.402], ["Ga", 0.6667, 0.1667, 0.402], ["Ga", 0.8333, 0.5, 0.402], ["Ga", 0.0, 0.8333, 0.402], ["Ga", 1.0, 0.3333, 0.402], ["N", 0.0, 0.5, 0.3893], ["N", 0.1667, 0.8333, 0.3893], ["N", 0.0, 0.0, 0.3893], ["N", 0.1667, 0.3333, 0.3893], ["N", 0.3333, 0.6667, 0.3893], ["N", 0.3333, 0.1667, 0.3893], ["N", 0.5, 0.5, 0.3893], ["N", 0.6667, 0.8333, 0.3893], ["N", 0.5, 0.0, 0.3893], ["N", 0.6667, 0.3333, 0.3893], ["N", 0.8333, 0.6667, 0.3893], ["N", 0.8333, 0.1667, 0.3893], ["Ga", 0.0, 0.5, 0.3505], ["Ga", 0.1667, 0.8333, 0.3505], ["Ga", 0.0, 0.0, 0.3505], ["Ga", 0.1667, 0.3333, 0.3505], ["Ga", 0.3333, 0.6667, 0.3505], ["Ga", 0.3333, 0.1667, 0.3505], ["Ga", 0.5, 0.5, 0.3505], ["Ga", 0.6667, 0.8333, 0.3505], ["Ga", 0.5, 0.0, 0.3505], ["Ga", 0.6667, 0.3333, 0.3505], ["Ga", 0.8333, 0.6667, 0.3505], ["Ga", 0.8333, 0.1667, 0.3505], ["N", 0.1667, 0.6667, 0.3378], ["N", 0.3333, 1.0, 0.3378], ["N", 0.1667, 0.1667, 0.3378], ["N", 0.3333, 0.5, 0.3378], ["N", 0.5, 0.8333, 0.3378], ["N", 0.5, 0.3333, 0.3378], ["N", 0.6667, 0.6667, 0.3378], ["N", 0.8333, 1.0, 0.3378], ["N", 0.6667, 0.1667, 0.3378], ["N", 0.8333, 0.5, 0.3378], ["N", 0.0, 0.8333, 0.3378], ["N", 1.0, 0.3333, 0.3378], ["H", 0.3333, 1.0, 0.3176], ["H", 0.1667, 0.1667, 0.3176], ["H", 0.3333, 0.5, 0.3176], ["H", 0.5, 0.8333, 0.3176], ["H", 0.6667, 0.6667, 0.3176], ["H", 0.6667, 0.1667, 0.3176], ["H", 0.8333, 0.5, 0.3176], ["H", 0.0, 0.8333, 0.3176], ["H", 1.0, 0.3333, 0.3176], ["Ga", 0.9982, 0.5022, 1.0], ["Ga", 0.1701, 0.8354, 0.0008], ["Ga", 0.9956, 0.9979, 0.002], ["Ga", 0.1644, 0.3317, 0.0004], ["Ga", 0.3328, 0.6695, 0.9999], ["Ga", 0.3281, 0.1688, 0.9988], ["Ga", 0.5021, 0.5013, 0.0003], ["Ga", 0.6677, 0.8347, 0.0012], ["Ga", 0.5005, 0.0006, 0.0003], ["Ga", 0.6655, 0.3314, 0.0006], ["Ga", 0.8345, 0.664, 0.9988], ["Ga", 0.8331, 0.1629, 0.0004], ["N", 0.166, 0.6664, 0.0133], ["N", 0.3352, 0.0067, 0.0126], ["N", 0.1638, 0.1656, 0.0133], ["N", 0.3336, 0.5018, 0.0116], ["N", 0.5001, 0.8333, 0.0132], ["N", 0.4978, 0.3315, 0.0121], ["N", 0.6697, 0.6673, 0.0122], ["N", 0.8318, 0.9995, 0.0151], ["N", 0.6671, 0.1654, 0.0125], ["N", 0.8299, 0.4971, 0.0132], ["N", 0.0009, 0.8313, 0.0122], ["N", 0.9989, 0.3345, 0.0118], ["Ga", 0.1666, 0.6665, 0.0516], ["Ga", 0.3338, 0.0017, 0.0513], ["Ga", 0.1666, 0.1665, 0.0517], ["Ga", 0.3335, 0.5007, 0.051], ["Ga", 0.5002, 0.8334, 0.0516], ["Ga", 0.4994, 0.3325, 0.0511], ["Ga", 0.6679, 0.6671, 0.0512], ["Ga", 0.833, 0.0001, 0.0525], ["Ga", 0.6667, 0.1661, 0.0513], ["Ga", 0.8329, 0.4998, 0.0515], ["Ga", 0.9999, 0.8325, 0.0512], ["Ga", 0.9997, 0.3335, 0.051], ["N", 0.0, 0.5, 0.0642], ["N", 0.1667, 0.8333, 0.0642], ["N", 0.0, 0.0, 0.0642], ["N", 0.1667, 0.3333, 0.0642], ["N", 0.3333, 0.6667, 0.0642], ["N", 0.3333, 0.1667, 0.0642], ["N", 0.5, 0.5, 0.0642], ["N", 0.6667, 0.8333, 0.0642], ["N", 0.5, 0.0, 0.0642], ["N", 0.6667, 0.3333, 0.0642], ["N", 0.8333, 0.6667, 0.0642], ["N", 0.8333, 0.1667, 0.0642], ["Ga", 0.0, 0.5, 0.103], ["Ga", 0.1667, 0.8333, 0.103], ["Ga", 0.0, 0.0, 0.103], ["Ga", 0.1667, 0.3333, 0.103], ["Ga", 0.3333, 0.6667, 0.103], ["Ga", 0.3333, 0.1667, 0.103], ["Ga", 0.5, 0.5, 0.103], ["Ga", 0.6667, 0.8333, 0.103], ["Ga", 0.5, 0.0, 0.103], ["Ga", 0.6667, 0.3333, 0.103], ["Ga", 0.8333, 0.6667, 0.103], ["Ga", 0.8333, 0.1667, 0.103], ["N", 0.1667, 0.6667, 0.1157], ["N", 0.3333, 1.0, 0.1157], ["N", 0.1667, 0.1667, 0.1157], ["N", 0.3333, 0.5, 0.1157], ["N", 0.5, 0.8333, 0.1157], ["N", 0.5, 0.3333, 0.1157], ["N", 0.6667, 0.6667, 0.1157], ["N", 0.8333, 1.0, 0.1157], ["N", 0.6667, 0.1667, 0.1157], ["N", 0.8333, 0.5, 0.1157], ["N", 0.0, 0.8333, 0.1157], ["N", 1.0, 0.3333, 0.1157], ["Ga", 0.1667, 0.6667, 0.1546], ["Ga", 0.3333, 1.0, 0.1546], ["Ga", 0.1667, 0.1667, 0.1546], ["Ga", 0.3333, 0.5, 0.1546], ["Ga", 0.5, 0.8333, 0.1546], ["Ga", 0.5, 0.3333, 0.1546], ["Ga", 0.6667, 0.6667, 0.1546], ["Ga", 0.8333, 1.0, 0.1546], ["Ga", 0.6667, 0.1667, 0.1546], ["Ga", 0.8333, 0.5, 0.1546], ["Ga", 0.0, 0.8333, 0.1546], ["Ga", 1.0, 0.3333, 0.1546], ["N", 0.0, 0.5, 0.1673], ["N", 0.1667, 0.8333, 0.1673], ["N", 0.0, 0.0, 0.1673], ["N", 0.1667, 0.3333, 0.1673], ["N", 0.3333, 0.6667, 0.1673], ["N", 0.3333, 0.1667, 0.1673], ["N", 0.5, 0.5, 0.1673], ["N", 0.6667, 0.8333, 0.1673], ["N", 0.5, 0.0, 0.1673], ["N", 0.6667, 0.3333, 0.1673], ["N", 0.8333, 0.6667, 0.1673], ["N", 0.8333, 0.1667, 0.1673], ["Ga", 0.0, 0.5, 0.2061], ["Ga", 0.1667, 0.8333, 0.2061], ["Ga", 0.0, 0.0, 0.2061], ["Ga", 0.1667, 0.3333, 0.2061], ["Ga", 0.3333, 0.6667, 0.2061], ["Ga", 0.3333, 0.1667, 0.2061], ["Ga", 0.5, 0.5, 0.2061], ["Ga", 0.6667, 0.8333, 0.2061], ["Ga", 0.5, 0.0, 0.2061], ["Ga", 0.6667, 0.3333, 0.2061], ["Ga", 0.8333, 0.6667, 0.2061], ["Ga", 0.8333, 0.1667, 0.2061], ["N", 0.1667, 0.6667, 0.2188], ["N", 0.3333, 1.0, 0.2188], ["N", 0.1667, 0.1667, 0.2188], ["N", 0.3333, 0.5, 0.2188], ["N", 0.5, 0.8333, 0.2188], ["N", 0.5, 0.3333, 0.2188], ["N", 0.6667, 0.6667, 0.2188], ["N", 0.8333, 1.0, 0.2188], ["N", 0.6667, 0.1667, 0.2188], ["N", 0.8333, 0.5, 0.2188], ["N", 0.0, 0.8333, 0.2188], ["N", 1.0, 0.3333, 0.2188], ["H", 0.3333, 1.0, 0.239], ["H", 0.1667, 0.1667, 0.239], ["H", 0.3333, 0.5, 0.239], ["H", 0.5, 0.8333, 0.239], ["H", 0.6667, 0.6667, 0.239], ["H", 0.6667, 0.1667, 0.239], ["H", 0.8333, 0.5, 0.239], ["H", 0.0, 0.8333, 0.239], ["H", 1.0, 0.3333, 0.239], ["P", 0.3392, 0.8423, 0.9544], ["P", 0.0865, 0.404, 0.6646], ["O", 0.9733, 0.9875, 0.842], ["O", 0.6983, 0.3567, 0.5934], ["O", 0.2999, 0.1888, 0.9622], ["O", 0.4703, 0.5968, 0.7748], ["O", 0.9148, 0.34, 0.8559], ["O", 0.2039, 0.4898, 0.7582], ["O", 0.5245, 0.5004, 0.9646], ["O", 0.3913, 0.7421, 0.7502], ["P", 0.8579, 0.187, 0.8631], ["P", 0.6703, 0.3366, 0.9353], ["O", 0.2008, 0.7723, 0.8343], ["O", 0.0447, 0.4702, 0.8127], ["O", 0.9894, 0.6068, 0.6868], ["O", 0.9077, 0.0222, 0.7987], ["O", 0.8258, 0.0962, 0.8382], ["O", 0.4747, 0.9725, 0.9639], ["O", 0.0238, 0.5011, 0.5916], ["P", 0.4246, 0.8712, 0.8975], ["O", 0.3135, 0.1006, 0.6402], ["Al", 0.1609, 0.9361, 0.7714], ["O", 0.9586, 0.9871, 0.9665], ["O", 0.1929, 0.9477, 0.8052], ["O", 0.441, 0.0189, 0.6664], ["O", 0.2507, 0.0504, 0.6898], ["P", 0.0678, 0.4141, 0.6083], ["O", 0.4892, 0.2602, 0.6718], ["O", 0.302, 0.7808, 0.8786], ["P", 0.4842, 0.492, 0.6204], ["P", 0.9357, 0.5937, 0.9455], ["O", 0.2029, 0.8341, 0.5925], ["O", 0.1344, 0.49, 0.6342], ["O", 0.189, 0.0943, 0.758], ["O", 0.8382, 0.9889, 0.9254], ["O", 0.03, 0.6924, 0.9262], ["P", 0.2854, 0.1875, 0.6206], ["O", 0.5582, 0.3728, 0.9271], ["O", 0.4772, 0.8047, 0.6687], ["O", 0.9373, 0.3679, 0.6667], ["P", 0.0708, 0.4228, 0.838], ["O", 0.3553, 0.3413, 0.6295], ["O", 0.8768, 0.0356, 0.63], ["O", 0.1269, 0.1386, 0.6195], ["O", 0.9851, 0.8235, 0.7637], ["O", 0.8297, 0.1237, 0.9647], ["O", 0.5716, 0.6082, 0.9178], ["O", 0.1655, 0.2366, 0.7197], ["P", 0.3687, 0.1114, 0.6721], ["O", 0.7988, 0.8868, 0.7569], ["O", 0.6977, 0.5016, 0.6769], ["O", 0.7755, 0.0754, 0.5886], ["P", 0.3367, 0.837, 0.6025], ["O", 0.1473, 0.5562, 0.8584], ["O", 0.3357, 0.7076, 0.9637], ["O", 0.8461, 0.6364, 0.9631], ["O", 0.1644, 0.3177, 0.964], ["O", 0.9343, 0.275, 0.6153], ["P", 0.845, 0.0332, 0.7702], ["Al", 0.9842, 0.0624, 0.9044], ["O", 0.6922, 0.1079, 0.6342], ["O", 0.1765, 0.966, 0.854], ["Al", 0.8354, 0.4565, 0.6724], ["O", 0.4688, 0.4873, 0.5901], ["O", 0.8379, 0.4851, 0.6342], ["O", 0.7376, 0.0707, 0.7721], ["P", 0.8403, 0.9646, 0.8265], ["O", 0.5348, 0.3707, 0.7184], ["O", 0.4666, 0.9702, 0.5924], ["P", 0.3863, 0.8597, 0.6636], ["O", 0.6473, 0.2106, 0.9182], ["O", 0.2304, 0.7832, 0.6748], ["O", 0.1773, 0.5384, 0.6832], ["O", 0.2127, 0.8488, 0.9651], ["O", 0.1255, 0.3266, 0.8415], ["O", 0.4093, 0.0206, 0.8354], ["P", 0.2733, 0.7021, 0.8497], ["P", 0.8285, 0.989, 0.955], ["O", 0.816, 0.4579, 0.9286], ["P", 0.5981, 0.1733, 0.8865], ["P", 0.8934, 0.8334, 0.7418], ["P", 0.0126, 0.8899, 0.86], ["O", 0.9339, 0.7419, 0.8544], ["O", 0.8117, 0.7135, 0.725], ["P", 0.3214, 0.8196, 0.7362], ["O", 0.9418, 0.1629, 0.8837], ["O", 0.9935, 0.5208, 0.964], ["P", 0.983, 0.987, 0.6206], ["O", 0.3456, 0.3825, 0.9292], ["O", 0.986, 0.1402, 0.7564], ["O", 0.7085, 0.1345, 0.8762], ["O", 0.9963, 0.9724, 0.725], ["O", 0.0107, 0.9429, 0.8881], ["O", 0.1318, 0.3021, 0.664], ["O", 0.6563, 0.2957, 0.9642], ["P", 0.1379, 0.6515, 0.6923], ["O", 0.4619, 0.0284, 0.8908], ["O", 0.5846, 0.2827, 0.874], ["O", 0.544, 0.8528, 0.901], ["P", 0.099, 0.1223, 0.7384], ["P", 0.3497, 0.5921, 0.7626], ["O", 0.3319, 0.8463, 0.9239], ["P", 0.2304, 0.2555, 0.9457], ["P", 0.5085, 0.4859, 0.9344], ["O", 0.9899, 0.8843, 0.6372], ["P", 0.2595, 0.9385, 0.8309], ["O", 0.3396, 0.7067, 0.5922], ["O", 0.3322, 0.8356, 0.6325], ["O", 0.1643, 0.3788, 0.5923], ["O", 0.4851, 0.6063, 0.6343], ["O", 0.6943, 0.8597, 0.9651], ["O", 0.6111, 0.467, 0.6255], ["P", 0.6144, 0.3741, 0.6953], ["O", 0.2577, 0.8651, 0.7575], ["O", 0.1303, 0.1618, 0.925], ["O", 0.3341, 0.1726, 0.5933], ["O", 0.7113, 0.8341, 0.8287], ["P", 0.7478, 0.4847, 0.6122], ["O", 0.951, 0.952, 0.5908], ["O", 0.4105, 0.9159, 0.7158], ["O", 0.3939, 0.7056, 0.8379], ["P", 0.8054, 0.1186, 0.6183], ["O", 0.181, 0.6865, 0.7213], ["O", 0.8106, 0.6184, 0.5947], ["O", 0.7176, 0.3175, 0.6947]]}, "definitions": "The barrier for holes is the channel's valence edge less the insulator's, and that for electrons is the insulator's conduction edge less the channel's. By our own rule, the glass's valence edge passes over one filled level for every 20 anions, which in oxides usually puts it 0.2 to 0.7 eV under the highest, and with nitrogen can put it further. Its conduction edge passes over up to as many empty levels that are spread over fewer than ten atoms.", "run_times": ["r²SCAN and HSE06 on the channel's crystal (4 atoms): 11 s on 16 vCPUs (Intel Xeon).", "melt, quench and vibrations of the glass with PET-MAD, 6 runs (109 atoms): 1,980 to 2,245 s each on 4 vCPUs (AMD EPYC).", "r²SCAN relaxation of the glass in the DFT code, 6 runs (109 atoms): 402 to 866 s each on 16 vCPUs (AMD EPYC, Intel Xeon).", "levels of the glass in the DFT code, once with HSE06 and twice with dielectric-dependent PBE0, 6 runs (109 atoms): 242 to 1,075 s each on 16 vCPUs (AMD EPYC, Intel Xeon).", "melt and quench of the insulator on the channel with PET-MAD, 10 runs (293 atoms): 911 to 1,901 s each on 16 vCPUs (AMD EPYC, Intel Xeon).", "r²SCAN relaxation of the stack in the DFT code, 10 runs (383 atoms): 719 to 1,563 s each on 16 vCPUs (AMD EPYC, Intel Xeon)."]}